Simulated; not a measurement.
{"formula": "Cu2InBS4", "space_group": "I-4", "property": "Raman spectrum", "method": {"name": "harmonic modes at Γ, from force constants, Born charges and Raman tensors by perturbation theory in r²SCAN, with Placzek's formula for a powder's areas at 532 nm and 300 K, off resonance", "program": "The DFT code, with our own scripts for the modes, their symmetries and their areas", "known_error": "In our tests on 40 insulators, half of 110 measured Raman lines were met within 1.4%, and nine in ten within 7%; the line of largest area was the one that is measured strongest in 8 of 10 crystals (whose spectra we took from memory), and no efficiency was set against a measured one."}, "notes": ["Strongest means of largest area. Widths aren't calculated, and a narrow line may stand taller.", "Only a few kinds of bond are examined in naming a mode's motion, so it may also stretch others.", "The remaining notes are on the crystal's structure and ground state.", "r²SCAN puts Cu's and Ag's filled d levels too high, so such a compound's gap is typically 0.6 to 1.1 eV too narrow, and can close."], "caution": "Some of these results are doubtful; see the notes after them.", "structure": {"cell": {"a": 5.22, "c": 10.256}, "sites": [["Cu", "2a", 0, 0, 0], ["Cu", "2c", 0, 0.5, 0.25], ["In", "2b", 0, 0, 0.5], ["B", "2d", 0, 0.5, 0.75], ["S", "8g", 0.2027, 0.2654, 0.8564]], "relaxed_in": "r²SCAN", "starting_structure": "a calculated one, made by putting other elements into a structure from the Materials Project or the Crystallography Open Database and relaxing it with the learned potential PET-OMat"}, "values": {"lines_allowed_by_symmetry": 15, "strongest_line_cm-1": 325, "strongest_line_percent_of_area": 49, "strongest_line_efficiency_1e-9_per_cm_per_sr": 4400, "total_efficiency_1e-9_per_cm_per_sr": 9000, "lines": [{"frequency_cm-1": 76, "symmetry": "E", "area_percent_of_strongest": 8, "kinetic_energy_and_motion": "Cu 67%, In 19%"}, {"frequency_cm-1": 102, "symmetry": "B", "area_percent_of_strongest": 3, "kinetic_energy_and_motion": "Cu 52%, In 41%"}, {"frequency_cm-1": 108, "symmetry": "B", "area_percent_of_strongest": 1, "kinetic_energy_and_motion": "Cu 85%"}, {"frequency_cm-1": 118, "symmetry": "E", "area_percent_of_strongest": 1, "kinetic_energy_and_motion": "Cu 62%, In 31%"}, {"frequency_cm-1": 189, "symmetry": "E", "area_percent_of_strongest": 39, "kinetic_energy_and_motion": "S 58%, Cu 28%; stretches Cu–S"}, {"frequency_cm-1": 236, "symmetry": "B", "area_percent_of_strongest": 6, "kinetic_energy_and_motion": "S 56%, Cu 25%; shifts BS₄ groups"}, {"frequency_cm-1": 285, "symmetry": "E", "area_percent_of_strongest": 4, "kinetic_energy_and_motion": "S 86%; turns BS₄ groups"}, {"frequency_cm-1": 305, "symmetry": "A", "area_percent_of_strongest": 5, "kinetic_energy_and_motion": "S 100%; stretches Cu–S"}, {"frequency_cm-1": 311, "symmetry": "B", "area_percent_of_strongest": 3, "kinetic_energy_and_motion": "S 94%; bends BS₄ groups"}, {"frequency_cm-1": 325, "symmetry": "A", "area_percent_of_strongest": 100, "kinetic_energy_and_motion": "S 100%"}, {"frequency_cm-1": 356, "symmetry": "E", "area_percent_of_strongest": 9, "kinetic_energy_and_motion": "S 91%; bends BS₄ groups"}, {"frequency_cm-1": 385, "symmetry": "B", "area_percent_of_strongest": 8, "kinetic_energy_and_motion": "S 91%; bends BS₄ groups"}, {"frequency_cm-1": 393, "symmetry": "A", "area_percent_of_strongest": 15, "kinetic_energy_and_motion": "S 100%; stretches B–S symmetrically"}, {"frequency_cm-1": 582, "symmetry": "B", "area_percent_of_strongest": "<1", "kinetic_energy_and_motion": "B 88%; stretches B–S antisymmetrically"}, {"frequency_cm-1": 583, "symmetry": "E", "area_percent_of_strongest": "<1", "kinetic_energy_and_motion": "B 88%; stretches B–S antisymmetrically"}], "optical_modes_by_where_symmetry_allows_them": {"Raman": "3A", "Raman and infrared": "6B + 6E"}, "mean_electronic_permittivity": 7.72}, "ground_state": {"method": "r²SCAN", "program": "dft", "energy_above_hull_meV_per_atom": 27, "magnetic_order": "none"}, "notes_on_the_results": {"notes": ["In the vibration at 325 cm⁻¹, with the largest move of an atom taken as 0.1 Å, the first-order changes of length include +0.02 Å for B–S (1.95 Å long), −0.06 to −0.04 Å for Cu–S (2.28 to 2.35 Å long, and changing most at 2.35) and +0.08 Å for In–S (2.47 Å long).", "For the three strongest lines, the sites with at least 15% of the kinetic energy are: S (100%) in the A line at 325 cm⁻¹; S (58%) and Cu2 (23%) in the E line at 189 cm⁻¹; S (100%) in the A line at 393 cm⁻¹. An element's sites are numbered in the structure's order.", "With a least direct gap of only 1.59 eV in r²SCAN, the Raman strengths are rough, and in our test a gap of 1.2 eV gave ZnO the wrong strongest line. They grow fast as a gap narrows, so any error in the gap shows in them, and a laser of 2.33 eV that is near the real gap, or above it, gives other strengths, by resonance.", "Polar modes are given at their transverse frequencies, with only the Raman area that is scattered within about 15 cm⁻¹ of those. Their longitudinal and oblique waves scatter at other frequencies, up to 606 cm⁻¹, and are left out of the lines, the total and the shares.", "A separate calculation of its harmonic spectrum, by frozen waves, found no imaginary mode at its own wavevectors."]}, "run_times": {"this_property": ["r²SCAN DFPT Γ-point phonons, permittivity and Born charges with their ground state (8 atoms, 5×5×5 k-mesh, further k-points of its own for the field's response): 46 s on 16 vCPUs (AMD EPYC).", "r²SCAN DFPT Raman tensors and χ⁽²⁾ with their ground state (8 atoms, 5×5×5 k-mesh, 9×9×9 k-mesh for the density and further k-points of its own for the field's response): 3.4 min on 16 vCPUs (AMD EPYC).", "Together these used 66 vCPU-minutes."]}}